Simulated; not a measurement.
{"series": "one dangling bond's passivants (at H103, a dangling bond on Ge, backed by three Ge) in a stack of GeO₂ on Ge(001) (model 2), by the passivant", "what_changes": "the passivant", "about": "These values are gathered from the members' own records, and the series may have further members that aren't given here. A pair of members is compared in the methods that have both. The methods disagree on it if two put it in opposite orders, each by more than any stated margin, and it's otherwise too close to tell if one is within that margin. Signs are counted likewise. A percentage is null where the mean size is within the margin. Agreement between methods doesn't show that they're right.", "quantities": [{"quantity": "the binding energy against the free atoms or radicals, in eV, with the Fermi level at mid-gap in Ge", "methods_and_checks": ["Plane-wave PAW DFT, with waves that fade out about a cutoff of 510 eV and end at 561, the one k-point (¼, ¼, ¼) and 0.01 eV of Gaussian smearing. The meta-GGA r²SCAN and the screened hybrid HSE06 each relaxed all the atoms, at a fixed lattice. The learned potential PET-MAD proposed the forms. Each defect is in its lowest held charge, and a group such as OH is whole unless a note says otherwise. A layer's band edges are calculated apart, in the same functional on a k-mesh, and lined up by the potential at its inner atoms. They are the bulk material's, and lack a thin layer's confinement, though a monolayer's are those of the lone sheet. A crystal's have r²SCAN's shift from spin–orbit coupling, which nothing else has, and a glass's lie in the tails of its bands. Against 10 measured activation energies of H₂'s reaction with dangling bonds and of the H's loss, with zero-point terms, HSE06 was 0.35 eV off on average (16% of their size). That missed our marks, but beat predicting no change between like cases. The others' mean misses were: HISS 0.36 eV (17%), r²SCAN 0.39 eV (18%). At the Si and Ge of a channel, its barriers counted from H₂ in the gas were on average 0.33 eV too low (21%), and its energies to free an H atom 0.48 eV too high (18%). Some of the measured barriers count from H₂ dissolved in the oxide, which could move that first error by 0.1 eV (6%) either way. Those are all in Si, SiGe, SiC or SiO₂, and no other material's, passivant's or step's energy was checked. r²SCAN's anharmonic X–H stretches were on average 2.6% from 12 measured ones, some of them on free surfaces. That failed our check, as it did no better between like cases than predicting no change. Against 10 measured levels of dangling bonds at Si and SiC under SiO₂, HSE06 was 0.58 eV off on average (28% of the gap). That failed our check, as it did no better between like cases than predicting no change. On Si its +1/0 levels were on average 0.31 eV too low (28%), and its 0/−1 levels 0.13 eV too high (12%). On SiC those of a C adatom over a second-layer C, which may not be the measured centre, were 2.01 eV too high (62%). Against 46 measured levels of main-group defects in bulk crystals, placed in the middle of such stacks' channels, HSE06 gave a value for 43, and was 0.13 eV off on average (7% of the gap). That missed our marks, but beat predicting no change between like cases. Against 24 measured levels of transition metals placed likewise, HSE06 was 0.18 eV off on average (13% of the gap). That passed our check. Against 9 measured levels in insulators, which are less surely assigned, HSE06 gave a value for 7, and was 0.54 eV off on average (8% of the insulator's calculated gap), mostly too low. That missed our marks, but beat predicting no change between like cases. Against 36 measured valence offsets at insulators, HSE06 was 0.73 eV off on average (36% of their size), mostly too low. That missed our marks, but beat predicting no change between like cases. HSE06's isotropic hyperfine couplings were a median of 22% from 9 measured ones. That missed our marks, but beat predicting no change between like cases. For GeO₂ on Ge(001) (model 2), the HSE06 barrier for holes from Ge into amorphous GeO₂, as a mean over its interfaces, is 0.71 eV (18%) under the median of 3 laboratories' measurements, which span 0.9 eV. "], "members": [{"member": "F", "note": "At mid-gap HSE06 has the charge −1 when bare, and 0 with the passivant. The stack was built round an H atom at this site, so a larger passivant may have less room than one that was there as the insulator grew.", "HSE06": 3.95, "HISS": 4.2, "r²SCAN": 4.12}, {"member": "H", "note": "At mid-gap HSE06 has the charge −1 when bare, and 0 with the passivant.", "HSE06": 2.7, "HISS": 2.96, "r²SCAN": 2.73}], "agreement": {"margin": 0.05, "all methods": {"on_each_member's_sign": {"agree": 2, "disagree": 0}, "on_each_pair's_order": {"agree": 1, "disagree": 0}}, "HISS against HSE06": {"on_each_member's_sign": {"agree": 2, "disagree": 0}, "on_each_pair's_order": {"agree": 1, "disagree": 0}, "mean_difference": 0.255, "mean_absolute_difference_as_percent_of_the_mean_size": 7.7, "mean_absolute_difference_in_changes_between_members_as_percent_of_their_mean_size": 0.8}, "r²SCAN against HSE06": {"on_each_member's_sign": {"agree": 2, "disagree": 0}, "on_each_pair's_order": {"agree": 1, "disagree": 0}, "mean_difference": 0.1, "mean_absolute_difference_as_percent_of_the_mean_size": 3.0, "mean_absolute_difference_in_changes_between_members_as_percent_of_their_mean_size": 11.2}}}, {"quantity": "the energy that passivation takes up, in eV, with atoms exchanged with their elements and the Fermi level at mid-gap in Ge", "methods_and_checks": ["Plane-wave PAW DFT, with waves that fade out about a cutoff of 510 eV and end at 561, the one k-point (¼, ¼, ¼) and 0.01 eV of Gaussian smearing. The meta-GGA r²SCAN and the screened hybrid HSE06 each relaxed all the atoms, at a fixed lattice. The learned potential PET-MAD proposed the forms. Each defect is in its lowest held charge, and a group such as OH is whole unless a note says otherwise. A layer's band edges are calculated apart, in the same functional on a k-mesh, and lined up by the potential at its inner atoms. They are the bulk material's, and lack a thin layer's confinement, though a monolayer's are those of the lone sheet. A crystal's have r²SCAN's shift from spin–orbit coupling, which nothing else has, and a glass's lie in the tails of its bands. Against 10 measured activation energies of H₂'s reaction with dangling bonds and of the H's loss, with zero-point terms, HSE06 was 0.35 eV off on average (16% of their size). That missed our marks, but beat predicting no change between like cases. The others' mean misses were: HISS 0.36 eV (17%), r²SCAN 0.39 eV (18%). At the Si and Ge of a channel, its barriers counted from H₂ in the gas were on average 0.33 eV too low (21%), and its energies to free an H atom 0.48 eV too high (18%). Some of the measured barriers count from H₂ dissolved in the oxide, which could move that first error by 0.1 eV (6%) either way. Those are all in Si, SiGe, SiC or SiO₂, and no other material's, passivant's or step's energy was checked. r²SCAN's anharmonic X–H stretches were on average 2.6% from 12 measured ones, some of them on free surfaces. That failed our check, as it did no better between like cases than predicting no change. Against 10 measured levels of dangling bonds at Si and SiC under SiO₂, HSE06 was 0.58 eV off on average (28% of the gap). That failed our check, as it did no better between like cases than predicting no change. On Si its +1/0 levels were on average 0.31 eV too low (28%), and its 0/−1 levels 0.13 eV too high (12%). On SiC those of a C adatom over a second-layer C, which may not be the measured centre, were 2.01 eV too high (62%). Against 46 measured levels of main-group defects in bulk crystals, placed in the middle of such stacks' channels, HSE06 gave a value for 43, and was 0.13 eV off on average (7% of the gap). That missed our marks, but beat predicting no change between like cases. Against 24 measured levels of transition metals placed likewise, HSE06 was 0.18 eV off on average (13% of the gap). That passed our check. Against 9 measured levels in insulators, which are less surely assigned, HSE06 gave a value for 7, and was 0.54 eV off on average (8% of the insulator's calculated gap), mostly too low. That missed our marks, but beat predicting no change between like cases. Against 36 measured valence offsets at insulators, HSE06 was 0.73 eV off on average (36% of their size), mostly too low. That missed our marks, but beat predicting no change between like cases. HSE06's isotropic hyperfine couplings were a median of 22% from 9 measured ones. That missed our marks, but beat predicting no change between like cases. For GeO₂ on Ge(001) (model 2), the HSE06 barrier for holes from Ge into amorphous GeO₂, as a mean over its interfaces, is 0.71 eV (18%) under the median of 3 laboratories' measurements, which span 0.9 eV. "], "members": [{"member": "F", "note": "At mid-gap HSE06 has the charge −1 when bare, and 0 with the passivant. The stack was built round an H atom at this site, so a larger passivant may have less room than one that was there as the insulator grew.", "HSE06": -3.18, "HISS": -3.55, "r²SCAN": -3.27}, {"member": "H", "note": "At mid-gap HSE06 has the charge −1 when bare, and 0 with the passivant.", "HSE06": -0.44, "HISS": -0.69, "r²SCAN": -0.4}], "agreement": {"margin": 0.05, "all methods": {"on_each_member's_sign": {"agree": 2, "disagree": 0}, "on_each_pair's_order": {"agree": 1, "disagree": 0}}, "HISS against HSE06": {"on_each_member's_sign": {"agree": 2, "disagree": 0}, "on_each_pair's_order": {"agree": 1, "disagree": 0}, "mean_difference": -0.31, "mean_absolute_difference_as_percent_of_the_mean_size": 17.1, "mean_absolute_difference_in_changes_between_members_as_percent_of_their_mean_size": 4.4}, "r²SCAN against HSE06": {"on_each_member's_sign": {"agree": 2, "disagree": 0}, "on_each_pair's_order": {"agree": 1, "disagree": 0}, "mean_difference": -0.025, "mean_absolute_difference_as_percent_of_the_mean_size": 3.6, "mean_absolute_difference_in_changes_between_members_as_percent_of_their_mean_size": 4.7}}}]}